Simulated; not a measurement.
{"material": "amorphous SiO₂/largely crystalline HfO₂ with an oxide layer of 50% Bi and 50% Zr", "family": "dipole layers between amorphous silica and largely crystalline hafnia", "design": {"dopant": "Bi", "codopant": "Zr", "share": 50}, "added_cations_1e14_per_cm2": {"Bi": 3.63, "Zr": 3.63}, "method": "Learned potentials made this structure. NEP89 quenched the two films, and PET-MAD relaxed them, and then, with every mass set to 25 u, melted the middle of the stack at 5000 K, held it at 3200 K for 4.5 ps, cooled it to 1400 K in 9 ps and then to 100 K, and relaxed it. r²SCAN at 500 eV (PAW, Γ point, dipole correction) then relaxed it for up to 12 steps, towards 0.12 eV/Å. Atoms tagged 0 stayed where the potentials put them, and those tagged 2 moved as one body. The undoped stacks' and crystalline oxides' values were calculated beforehand in the DFT code, with the same PAW files. A threshold shift is the vacuum step of a blank, which is the same stack with a layer of HfO₂, less this stack's.", "check_against_measurements": "This method missed its check: for six elements, differences between mean shifts were 0.32 V off, where 0.25 was allowed and predicting no change gives 0.44. That supports a large change's direction, and not its size. The other quantities are unchecked. No measured shift was compared for Bi. No measured shift was compared for Zr.", "limits": "There is no silicon channel, gate metal or fixed charge, and the layer was put at the interface by hand. The potentials have no explicit long-range electrostatics. PET-MAD's energies favour large dipoles more than r²SCAN's do, so it probably exaggerates differences between layers. The slab's free faces can set its gap. The melt's height is fixed by an assumed volume for each oxide, which the added thickness mostly repeats.", "note": "This is one small glass. Its step scatters from glass to glass by 0.6 to 1.2 V, depending on the layer, so only the mean of many is a prediction. A state's shares are as the DFT code divides it among the atoms, and another division would give other shares.", "zero_of_the_shifts": "The blank only adds HfO₂ to HfO₂, which should shift nothing, yet its vacuum step lies 0.26 ± 0.05 V from that of the stack with no layer, for an unknown cause. So the zero of these shifts is unsure by about that much, and those from the blank were mostly more negative than the measured ones.", "threshold_shift_of_all_cells_V": {"mean": -0.333, "standard_error": 0.068, "cells": 127, "mean_from_the_stack_with_no_layer": -0.069}, "r2SCAN": {"vacuum_step_hafnia_less_silica_eV": -1.069, "slab_gap_eV": 3.472, "highest_filled_state_shares": {"O": 0.95, "Si": 0.0, "Hf": 0.05, "Zr": 0.0, "Bi": 0.0}, "lowest_empty_state_shares": {"O": 0.44, "Si": 0.01, "Hf": 0.02, "Zr": 0.06, "Bi": 0.47}, "threshold_shift_V": -0.627, "largest_force_left_eV_per_angstrom": 0.052, "dopants": {"Bi": {"effective_coordination_number": 4.1, "oxygen_bond_angstrom": 2.234, "share_of_its_oxygens_on_Si": 0.36, "share_of_its_oxygens_on_Hf": 0.64}, "Zr": {"effective_coordination_number": 4.68, "oxygen_bond_angstrom": 2.04, "share_of_its_oxygens_on_Si": 0.45, "share_of_its_oxygens_on_Hf": 0.55}}, "Si_O_Si_bridges": 41, "oxygens_on_one_Si": 14, "O_O_bonds": 0}, "structure_from_the_learned_potentials": {"cell_angstrom": [10.5, 10.5, 30.0], "elements": "O O O O O Si Si O O O O O O O Si O O Si O O O Si Si Si Si O O Si O O O Si O Si O O O O O O O Si O O O Si O Si O O Si Si O O Si O Si O O Si Si O O O Si O Si O O Si O Si O O O O Hf Hf O Hf Hf O O O O O O O O Hf O O Hf Hf O Hf O Hf Hf O O O Hf O Hf Hf O Hf O Hf O O O O Hf O Hf Hf O Hf O Hf O Hf O O O O O O O O O O O O O O O Hf Hf Hf O O O Zr O Bi O O Zr O O O Zr O Bi O O O Bi O O Zr O Bi", "tags": "0001000011000001111000010111010011111001001001101011111011010011100111102112122122111112222121222111112112221121221212221112111222121122212121121111111111111111111111", "positions_angstrom": [[8.595, 2.858, 5.441], [7.49, 2.323, 7.751], [4.572, 2.184, 8.036], [3.395, 7.676, 12.913], [8.938, 7.068, 8.692], [7.246, 3.088, 6.342], [4.482, 1.883, 6.446], [7.182, 4.684, 6.625], [7.533, 3.535, 12.024], [3.333, 2.57, 10.491], [0.291, 10.341, 8.106], [3.583, 8.041, 5.989], [9.866, 8.601, 6.399], [5.073, 6.066, 6.553], [10.054, 2.414, 6.043], [10.034, 4.402, 11.792], [2.136, 4.479, 12.046], [4.537, 1.828, 9.637], [0.151, 1.384, 15.494], [5.875, 2.416, 5.762], [7.478, 7.368, 6.591], [3.532, 6.531, 6.593], [8.811, 2.454, 8.673], [3.478, 7.578, 14.566], [6.568, 6.095, 7.128], [8.719, 3.744, 9.596], [4.181, 8.134, 10.382], [1.101, 2.703, 15.361], [2.935, 6.519, 8.114], [3.593, 5.067, 9.986], [10.207, 0.818, 5.705], [3.209, 9.513, 6.577], [4.841, 4.174, 12.02], [6.948, 8.16, 12.14], [2.131, 9.563, 10.698], [9.089, 6.271, 15.674], [9.005, 1.158, 9.597], [2.65, 5.409, 5.779], [6.499, 6.269, 8.749], [5.884, 2.32, 10.434], [4.184, 0.282, 6.201], [2.167, 3.931, 6.32], [1.018, 5.568, 9.913], [8.343, 9.506, 8.218], [10.048, 2.59, 7.653], [7.688, 6.852, 9.715], [5.59, 2.121, 13.194], [9.527, 10.202, 9.115], [8.078, 5.832, 10.895], [0.786, 3.398, 5.617], [3.46, 4.038, 11.208], [4.651, 7.965, 11.92], [9.899, 9.404, 10.468], [4.38, 0.252, 9.873], [0.852, 5.365, 11.533], [2.064, 4.099, 7.955], [3.433, 9.448, 9.756], [5.673, 9.23, 12.29], [1.741, 9.798, 5.981], [8.58, 4.332, 11.06], [8.673, 8.107, 7.423], [3.147, 9.31, 8.179], [0.644, 6.818, 12.179], [5.854, 6.874, 12.19], [5.066, 9.833, 15.803], [3.262, 2.797, 5.916], [2.335, 5.307, 9.026], [7.397, 8.197, 10.565], [5.88, 9.262, 17.056], [5.977, 2.997, 11.921], [8.08, 8.173, 13.264], [0.245, 10.005, 6.515], [3.823, 2.68, 24.492], [2.225, 4.069, 19.273], [7.154, 8.184, 19.607], [1.381, 2.68, 24.553], [3.621, 0.836, 20.495], [2.53, 4.429, 24.127], [9.031, 7.929, 22.538], [0.944, 9.931, 19.13], [10.442, 6.178, 23.028], [9.071, 9.684, 24.489], [4.996, 6.286, 20.895], [7.833, 5.755, 19.76], [2.468, 6.145, 20.736], [4.954, 9.743, 20.884], [1.696, 7.954, 19.065], [9.071, 2.683, 24.491], [6.629, 2.681, 24.546], [2.529, 0.929, 24.126], [6.31, 0.931, 22.728], [2.024, 1.236, 19.327], [7.776, 4.43, 24.12], [3.859, 4.588, 20.362], [1.381, 9.677, 24.551], [10.444, 2.681, 23.022], [9.033, 0.937, 22.535], [0.726, 2.706, 18.855], [1.626, 10.424, 15.196], [4.568, 2.659, 20.872], [3.964, 5.751, 18.328], [10.16, 1.044, 18.354], [2.53, 7.928, 24.128], [9.749, 7.065, 18.417], [1.077, 5.984, 19.258], [5.192, 6.181, 23.018], [6.306, 4.431, 22.729], [7.777, 7.93, 24.12], [7.362, 0.652, 18.703], [6.353, 2.446, 19.409], [3.783, 0.931, 22.541], [4.82, 8.475, 14.918], [6.63, 6.182, 24.544], [3.823, 9.683, 24.498], [8.953, 7.64, 20.274], [3.781, 7.935, 22.541], [3.354, 7.948, 20.455], [7.78, 0.931, 24.118], [1.058, 0.93, 22.737], [10.445, 9.678, 23.022], [10.215, 6.113, 20.884], [8.786, 4.043, 20.491], [10.416, 2.836, 20.759], [5.192, 2.681, 23.019], [6.858, 6.206, 17.23], [4.628, 8.086, 18.939], [7.387, 2.746, 21.004], [1.056, 4.432, 22.741], [1.383, 6.178, 24.559], [3.826, 6.181, 24.495], [10.023, 9.331, 20.405], [6.631, 9.682, 24.546], [5.576, 4.304, 19.247], [5.979, 0.557, 15.279], [9.028, 4.437, 22.536], [3.779, 4.435, 22.538], [9.071, 6.18, 24.5], [2.357, 9.715, 20.678], [1.058, 7.925, 22.74], [5.97, 9.701, 19.016], [5.192, 9.682, 23.023], [5.914, 6.409, 18.994], [4.851, 0.965, 18.922], [6.308, 7.932, 22.729], [1.596, 3.177, 16.844], [0.704, 8.839, 11.829], [7.932, 3.376, 18.561], [0.346, 7.678, 16.498], [0.539, 3.96, 14.526], [2.381, 1.944, 14.586], [3.161, 4.899, 16.783], [8.629, 3.65, 16.134], [3.555, 6.115, 15.215], [10.146, 4.481, 18.769], [8.524, 5.121, 17.566], [1.412, 5.891, 17.197], [7.493, 7.866, 15.442], [1.102, 9.764, 17.064], [3.633, 0.134, 15.797], [2.197, 8.373, 15.114], [8.605, 0.877, 16.896], [4.448, 3.415, 16.087], [0.792, 9.886, 13.469], [4.508, 1.949, 14.867], [8.858, 9.21, 16.332], [9.054, 4.547, 14.348]]}, "structure_after_r2SCAN": {"cell_angstrom": [10.5, 10.5, 30.0], "elements": "O O O O O Si Si O O O O O O O Si O O Si O O O Si Si Si Si O O Si O O O Si O Si O O O O O O O Si O O O Si O Si O O Si Si O O Si O Si O O Si Si O O O Si O Si O O Si O Si O O O O Hf Hf O Hf Hf O O O O O O O O Hf O O Hf Hf O Hf O Hf Hf O O O Hf O Hf Hf O Hf O Hf O O O O Hf O Hf Hf O Hf O Hf O Hf O O O O O O O O O O O O O O O Hf Hf Hf O O O Zr O Bi O O Zr O O O Zr O Bi O O O Bi O O Zr O Bi", "tags": "0001000011000001111000010111010011111001001001101011111011010011100111102112122122111112222121222111112112221121221212221112111222121122212121121111111111111111111111", "positions_angstrom": [[8.595, 2.858, 5.441], [7.49, 2.323, 7.751], [4.572, 2.184, 8.036], [3.467, 7.348, 12.856], [8.938, 7.068, 8.692], [7.246, 3.088, 6.342], [4.482, 1.883, 6.446], [7.182, 4.684, 6.625], [7.508, 3.548, 11.99], [3.325, 2.508, 10.465], [0.291, 10.341, 8.106], [3.583, 8.041, 5.989], [9.866, 8.601, 6.399], [5.073, 6.066, 6.553], [10.054, 2.414, 6.043], [10.027, 4.365, 11.802], [2.113, 4.396, 12.029], [4.542, 1.782, 9.623], [0.339, 0.964, 15.607], [5.875, 2.416, 5.762], [7.478, 7.368, 6.591], [3.532, 6.531, 6.593], [8.811, 2.454, 8.673], [3.58, 7.185, 14.501], [6.568, 6.095, 7.128], [8.726, 3.748, 9.59], [4.213, 8.054, 10.334], [1.292, 2.268, 15.407], [2.935, 6.519, 8.114], [3.579, 5.027, 10.004], [10.207, 0.818, 5.705], [3.209, 9.513, 6.577], [4.802, 4.039, 12.059], [6.951, 8.07, 12.147], [2.179, 9.469, 10.711], [9.178, 5.718, 15.643], [9.002, 1.157, 9.595], [2.65, 5.409, 5.779], [6.499, 6.269, 8.749], [5.888, 2.284, 10.409], [4.184, 0.282, 6.201], [2.167, 3.931, 6.32], [1.016, 5.557, 9.914], [8.343, 9.506, 8.218], [10.048, 2.59, 7.653], [7.69, 6.859, 9.716], [5.72, 1.97, 13.16], [9.527, 10.202, 9.115], [8.142, 5.849, 10.88], [0.786, 3.398, 5.617], [3.444, 3.962, 11.203], [4.673, 7.784, 11.862], [9.912, 9.404, 10.463], [4.411, 0.202, 9.875], [0.851, 5.308, 11.527], [2.064, 4.099, 7.955], [3.471, 9.392, 9.752], [5.622, 9.072, 12.325], [1.741, 9.798, 5.981], [8.577, 4.336, 11.053], [8.673, 8.107, 7.423], [3.147, 9.31, 8.179], [0.666, 6.752, 12.191], [5.917, 6.735, 12.067], [5.205, 9.414, 15.756], [3.262, 2.797, 5.916], [2.335, 5.307, 9.026], [7.411, 8.203, 10.576], [6.05, 8.855, 16.997], [5.991, 2.923, 11.909], [8.058, 8.045, 13.289], [0.245, 10.005, 6.515], [3.931, 2.178, 24.499], [2.326, 3.578, 19.364], [7.297, 7.709, 19.588], [1.489, 2.177, 24.559], [3.757, 0.338, 20.502], [2.638, 3.926, 24.134], [9.138, 7.426, 22.545], [1.076, 9.435, 19.17], [10.55, 5.676, 23.035], [9.179, 9.181, 24.495], [5.118, 5.812, 20.89], [7.971, 5.28, 19.763], [2.611, 5.669, 20.736], [5.084, 9.238, 20.871], [1.839, 7.467, 19.075], [9.178, 2.181, 24.498], [6.737, 2.178, 24.552], [2.637, 0.426, 24.133], [6.418, 0.429, 22.734], [2.165, 0.742, 19.335], [7.884, 3.928, 24.126], [3.988, 4.09, 20.383], [1.489, 9.175, 24.558], [10.552, 2.178, 23.029], [9.141, 0.434, 22.541], [0.876, 2.221, 18.882], [1.785, 9.992, 15.266], [4.706, 2.158, 20.882], [4.095, 5.247, 18.303], [10.288, 0.548, 18.395], [2.638, 7.425, 24.135], [9.884, 6.582, 18.41], [1.213, 5.499, 19.273], [5.3, 5.679, 23.025], [6.414, 3.929, 22.735], [7.885, 7.427, 24.127], [7.496, 0.178, 18.7], [6.488, 1.966, 19.435], [3.89, 0.429, 22.547], [4.937, 8.052, 14.883], [6.738, 5.679, 24.55], [3.931, 9.181, 24.504], [9.072, 7.142, 20.289], [3.889, 7.432, 22.548], [3.502, 7.46, 20.45], [7.887, 0.429, 24.124], [1.166, 0.427, 22.743], [10.553, 9.176, 23.028], [10.337, 5.608, 20.885], [8.92, 3.558, 20.499], [10.535, 2.338, 20.759], [5.3, 2.178, 23.026], [6.99, 5.722, 17.241], [4.771, 7.604, 18.9], [7.513, 2.267, 21.022], [1.164, 3.929, 22.748], [1.491, 5.676, 24.566], [3.934, 5.679, 24.502], [10.16, 8.821, 20.425], [6.739, 9.179, 24.553], [5.703, 3.825, 19.28], [6.093, 0.129, 15.162], [9.136, 3.934, 22.542], [3.887, 3.932, 22.545], [9.179, 5.678, 24.506], [2.492, 9.221, 20.693], [1.166, 7.422, 22.746], [6.101, 9.214, 18.995], [5.3, 9.179, 23.029], [6.046, 5.918, 19.0], [4.982, 0.469, 18.926], [6.416, 7.429, 22.736], [1.825, 2.751, 16.871], [0.717, 8.751, 11.802], [8.045, 2.911, 18.581], [0.463, 7.192, 16.482], [0.715, 3.511, 14.566], [2.544, 1.518, 14.601], [3.312, 4.485, 16.715], [8.83, 3.094, 16.216], [3.659, 5.709, 15.127], [10.277, 3.985, 18.768], [8.656, 4.634, 17.581], [1.556, 5.423, 17.207], [7.602, 7.392, 15.43], [1.2, 9.242, 17.09], [3.779, -0.288, 15.833], [2.311, 7.973, 15.085], [8.758, 0.398, 16.922], [4.626, 3.004, 16.04], [0.925, 9.648, 13.502], [4.658, 1.556, 14.808], [8.974, 8.7, 16.322], [9.186, 3.945, 14.394]]}, "run_times": ["melt and quench of 2 cells with the learned potential PET-MAD, 64 runs (166 atoms): 2,964 to 5,564 s each on 4 vCPUs (AMD EPYC).", "r²SCAN relaxation, 128 runs (166 atoms): 110 to 725 s each on 16 vCPUs (AMD EPYC, Intel Xeon).", "HSE06 single point, 4 runs (166 atoms): 494 to 808 s each on 16 vCPUs (AMD EPYC, Intel Xeon)."]}